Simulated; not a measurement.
{"formula": "Cs3VO3Se", "space_group": "P2_1/m", "property": "electric field gradients and quadrupole couplings", "method": {"name": "r²SCAN+rVV10", "program": "dft", "known_error": "In our tests on 74 crystals, 83 quadrupole couplings of various elements lay typically 10% from the measured ones, and within 25% four times in five, though small ones can be far off."}, "notes": ["The gradients are for atoms at rest. Vzz is the tensor's principal value of largest size. A coupling is the size of eQVzz/h, for the isotope's tabulated quadrupole moment Q (Stone, IAEA, INDC(NDS)-0833, 2021). A site's number counts its element's sites in the structure's order.", "The remaining notes are on the crystal's structure and ground state.", "In a chromate or an alkali metal's vanadate, the gap in r²SCAN+rVV10 can be too wide, as four were by 15 to 23% in our tests."], "caution": "Some of these results are doubtful; see the notes after them.", "values": {"sites": {"Cs1": {"Vzz_1e21_V_per_m2": 6.83, "asymmetry": 0.93, "isotope": "133Cs", "quadrupole_coupling_size_MHz": 0.566, "highest_NQR_line_MHz": 0.11}, "Cs2": {"Vzz_1e21_V_per_m2": 5.55, "asymmetry": 0.76, "isotope": "133Cs", "quadrupole_coupling_size_MHz": 0.46, "highest_NQR_line_MHz": 0.092}, "Cs3": {"Vzz_1e21_V_per_m2": 2.47, "asymmetry": 0.81, "isotope": "133Cs", "quadrupole_coupling_size_MHz": 0.204, "highest_NQR_line_MHz": 0.041}, "V": {"Vzz_1e21_V_per_m2": 5.95, "asymmetry": 0.05, "Vzz_axis": "at 71° to its shortest bond (to O)", "isotope": "51V", "quadrupole_coupling_size_MHz": 7.48, "highest_NQR_line_MHz": 1.6}, "O1": {"Vzz_1e21_V_per_m2": 2.39, "asymmetry": 0.68, "isotope": "17O", "quadrupole_coupling_size_MHz": 1.48, "highest_NQR_line_MHz": 0.414}, "O2": {"Vzz_1e21_V_per_m2": 2.41, "asymmetry": 0.85, "isotope": "17O", "quadrupole_coupling_size_MHz": 1.49, "highest_NQR_line_MHz": 0.405}, "Se": {"Vzz_1e21_V_per_m2": 10.5, "asymmetry": 0.06}}}, "structure": {"cell": {"a": 6.948, "b": 6.326, "c": 9.714, "beta": 100.49}, "sites": [["Cs", "2e", 0.1673, 0.25, 0.0328], ["Cs", "2e", 0.2425, 0.25, 0.5086], ["Cs", "2e", 0.7029, 0.25, 0.2377], ["V", "2e", 0.8136, 0.25, 0.7045], ["O", "2e", 0.6955, 0.25, 0.5368], ["O", "4f", 0.0464, 0.5313, 0.2614], ["Se", "2e", 0.5821, 0.25, 0.8566]], "relaxed_in": "r²SCAN+rVV10", "starting_structure": "a guess, made by putting other elements into another crystal's structure, and relaxing or resizing it with learned potentials"}, "ground_state": {"method": "r²SCAN+rVV10", "program": "dft", "energy_above_hull_meV_per_atom": 0, "magnetic_order": "none"}, "notes_on_the_results": {"notes": ["By Löwdin's projections, V's d orbitals hold 3.39 electrons, and dxy + dx²−y² − (dxz + dyz)/2 − dz² is +0.01, with z along the axis of Vzz. These counts move charge from anions to cations, so they compare only between sites with like neighbours, and to about 0.03 electron. A positive imbalance makes Vzz more positive, but uneven p orbitals, which aren't counted, often outweigh it.", "Where the asymmetry is near 1, Vzz's sign and axis say little."]}, "run_times": {"this_property": ["r²SCAN+rVV10 single point with electric field gradients (16 atoms, 90 k-points): 17 s on 16 vCPUs (Intel Xeon).", "r²SCAN+rVV10 single point (16 atoms, 90 k-points): 22 s on 16 vCPUs (Intel Xeon).", "Together these used 10 vCPU-minutes."]}}